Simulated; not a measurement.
{"formula": "TeSe3O", "space_group": "P1", "property": "point defect", "of": {"defect": "Te vacancy", "site_is_one_of": [["Te", "1a", 0, 0, 0], ["Te", "1a", 0.3267, 0.5529, 0.8576]]}, "method": {"name": "r²SCAN+rVV10 supercell at one k-point, searched from several starting structures in PBEsol, corrected for its size, and set against HSE06's band edges", "program": "VASP 6.6.1, with our DFT code for the band edges and the permittivity, and pydefect 0.10.1 for the correction", "known_error": "Seven anion vacancies' levels were 0.6 eV from measured ones on average; formation energies were 0.5 eV off for Schottky and Frenkel pairs, nearly all in halides, and a like calculation of neutral oxygen vacancies was 0.8 eV off."}, "notes": ["Charges from +2 to −4 were calculated, in a supercell of 50 atoms whose images lie 11.1 Å apart. There, at one mean-value k-point, away from Γ, VASP relaxed 18 defect structures with PBEsol, and then, with r²SCAN+rVV10, the best at each charge that the defect held. A relaxation stops, often at its first step in the second functional, once it is predicted to gain under 4 meV more in the first or 8 meV in the second, and that gain is counted. One that runs out of steps may have up to 50 meV left. The size correction (after Kumagai and Oba) uses a static permittivity of 11 to 33 by axis.", "Only the nearest neighbours are listed, so longer bonds may be left out.", "The remaining notes are on the crystal's structure and ground state.", "The gap in r²SCAN+rVV10 is typically 20 to 30% too narrow, by our tests.", "With spin–orbit coupling a gap in r²SCAN+rVV10 is usually too narrow, so it needn't be nearer the real one than the gap without."], "caution": "Some of these results are doubtful; see the notes after them.", "structure": {"cell": {"a": 4.292, "b": 6.213, "c": 9.954, "alpha": 101.27, "beta": 98.02, "gamma": 95.71}, "sites": [["Te", "1a", 0, 0, 0], ["Te", "1a", 0.3267, 0.5529, 0.8576], ["Se", "1a", 0.1193, 0.5622, 0.3597], ["Se", "1a", 0.2708, 0.9002, 0.7171], ["Se", "1a", 0.2645, 0.2219, 0.4055], ["Se", "1a", 0.4219, 0.3339, 0.0748], ["Se", "1a", 0.8498, 0.7148, 0.5411], ["Se", "1a", 0.8767, 0.9728, 0.251], ["O", "1a", 0.3326, 0.8015, 0.0154], ["O", "1a", 0.7718, 0.6078, 0.887]], "relaxed_in": "r²SCAN+rVV10", "starting_structure": "a calculated one from the Alexandria database"}, "values": {"stable_charges": null, "transition_levels": null, "formation_energy_with_fermi_level_at_valence_band_top_eV": null, "formation_energy_with_fermi_level_in_mid_gap_eV": null}, "ground_state": {"method": "r²SCAN+rVV10", "program": "our DFT code", "energy_above_hull_meV_per_atom": 111, "magnetic_order": "none"}, "notes_on_the_results": {"notes": ["The band edges are HSE06's, by our DFT code, 1.8 eV apart. Aligned by the mean electrostatic potential, HSE06's valence-band top lies 0.25 eV below r²SCAN+rVV10's, and its conduction-band bottom 0.23 eV above r²SCAN+rVV10's, whose gap is 1.36 eV with the supercell's settings. These values leave out spin–orbit coupling, which narrows the ground state's gap by 0.12 eV. Unless it is said below, a deep level stays put while those edges move, so its depth changes by that edge's shift.", "The defect's levels aren't settled, since at a charge of +2, 0 and −1 the whole cell rearranged. Started from the same rearrangement, the perfect supercell gains nothing that matters in PBEsol, so the rearrangement is the defect's own, and reaches too far for this cell.", "The study goes on without counting those runs of the defect, so none of the numbers below is settled. That leaves no calculated state at a charge of +2, 0 and −1, though one there may be stable. It may lie far lower, so any formation energy below may be far too high, and any charge beyond those that were calculated is a guess. As the Fermi level rises through the gap, the defect's charge goes from 0 to −1, then −2, then −3, then −4. (0/−1) isn't settled: at a charge of 0, a state that holds its hole may be missing. (−1/−2) isn't settled: at a charge of −1, a state that holds its hole may be missing. (−2/−3) lies 0.60 eV above the valence-band top and 1.24 eV below the conduction-band bottom. (−3/−4) lies 0.94 eV above the valence-band top and 0.90 eV below the conduction-band bottom. It isn't known whether the defect can turn positive.", "At a charge of −2, its nearest O (at first 1.99 Å away) moves about 0.25 Å outwards, and 5 atoms have between them formed 1 O–Te bond of 2.16 Å, 1 Se–Se bond of 2.47 Å and 1 Te–Te bond of 3.21 Å. At a charge of −3, with one unpaired electron and 77% of the atoms' spin on two Se, one O atom nearby moves 1.0 Å away from the site, and then has 2 Te at 1.92 to 2.10 Å, while one other O atom moves 0.9 Å away from the site, and one O and one Te have formed a bond of 2.19 Å. At a charge of −4, one O atom nearby moves 1.0 Å away from the site, and then has 2 Te at 1.92 to 2.11 Å, while one other O atom moves 0.9 Å away from the site, and one O and one Te have formed a bond of 2.20 Å.", "Formation energy, not settled: 0.76 eV with the Fermi level in mid-gap (2.68 eV or less at the valence-band top and −2.91 eV at the conduction-band bottom), under the conditions of growth that favour the defect most, with a chemical potential, counted from the element at 0 K, of −0.04 eV for Te, in equilibrium with elemental Se and solid TeSe₂ from the Materials Project. Where the energy is below zero, the defect would form until it had moved the Fermi level. These energies put the crystal 111 meV per atom above its competing phases of other formulas, so it is taken as level with them, which narrows the chemical potentials' range or fixes them.", "At a charge of −4 the defect can capture a hole from the valence-band top, which frees 0.94 eV. Its luminescence isn't settled, since with the atoms held the charge of −3 didn't stay on the defect, so these numbers are only for information. The atoms then move, by 5.6 amu^½ Å in mass-weighted distance, and give 0.22 eV to phonons, so the emission peaks at 0.72 eV. By the forces that set off that motion, the phonons' mean energy is 11 meV, and so the Huang–Rhys factor is 20. That makes the band 0.12 eV wide at half its height in the cold, and 0.25 eV at 300 K. The two states' parabolas cross 0.58 eV up, which is the classical barrier to capture without light. Any error in HSE06's gap passes into these energies.", "At a charge of +2, 0 and −1 at least one starting structure didn't settle, or rearranged the whole cell, and is left out. It didn't settle on every site, so a lower one may have been missed.", "These further numbers aren't settled. States at a charge of +2 and 0 aren't counted, since the whole cell rearranged. If they are counted, then by r²SCAN+rVV10's own states, at +2, 0, −2, −3 and −4, (+2/−2) lies 0.48 eV above the valence-band top, and the uncounted state at a charge of 0 misses being stable by 0.29 eV. With a calculated band mass of 1.1 free-electron masses, a hydrogen-like model would bind the hole at a charge of −1 by roughly 0.19 eV."]}, "run_times": {"this_property": ["Our DFT code, r²SCAN single point, 2 runs (10 atoms): 13 s (40 k-points) and 36 s (162 k-points) on 4 vCPUs (Intel Xeon 6975P-C).", "Our DFT code, r²SCAN single point with band energies, 2 runs (10 atoms, 40 k-points): 20 s (bands at 97 k-points) and 48 s (bands at 155 k-points) on 4 vCPUs.", "Our DFT code, r²SCAN single point with band energies (10 atoms, 40 k-points, bands at 45 k-points): 3 s on one H100 GPU.", "Our DFT code, r²SCAN single point with band energies (10 atoms, 84 k-points, bands at 4 k-points): 9 s on 16 vCPUs (AMD EPYC).", "Our DFT code, HSE06 single point with band energies (10 atoms, 84 k-points, bands at 9 k-points): 4.6 min on 32 vCPUs (AMD EPYC).", "Our DFT code, r²SCAN DFPT Γ-point phonons, permittivity and Born charges with their ground state (10 atoms, 80 k-points, further k-points of its own for the field's response): 97 s on 16 vCPUs (AMD EPYC).", "pydefect, finite-size charge corrections, 20 runs: 2 to 3 s each on 4 vCPUs, summing to 45 s.", "Its runs, timed or not, include those on the perfect crystal, and any on an element, but not those behind its hull of competing phases."]}}